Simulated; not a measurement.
{"formula": "ZnPdPt2O6", "space_group": "Cmmm", "property": "spin–orbit splittings at the band edges", "method": {"name": "r²SCAN with spin–orbit coupling", "program": "dft", "known_error": "In our tests on 11 semiconductors with no atom heavier than tellurium, r²SCAN's split-off energies were typically 5% under the measured ones (in Carrier and Wei, arXiv:cond-mat/0403409), while its gaps are usually too narrow, and its spin splittings have had only one test against measurement (Sakano et al., arXiv:1205.3005)."}, "notes": ["The bands, and so the gap, were made self-consistent with spin–orbit coupling, with no atom moved.", "The crystal has an inversion, which with time reversal keeps every level twofold, so no band's spins are split.", "Coordinates of k are in the reciprocal axes of the conventional cell.", "The remaining notes are on the crystal's structure and ground state.", "The gap of an oxide of Zn, Cd, In or tetravalent Sn in r²SCAN is often half the real one."], "values": {"r²SCAN_gap_without_the_coupling_eV": 1.0, "r²SCAN_gap_with_the_coupling_eV": 1.01, "valence_top_at": "zone-boundary point k = (0, 1, 0.5)", "conduction_bottom_at": "near k = (0, 0.67, 0.5)", "valence_spin_splitting_meV": 0, "valence_spin_splitting_coefficient_α_eV_Å": 0, "conduction_spin_splitting_meV": 0, "conduction_spin_splitting_coefficient_α_eV_Å": 0}, "structure": {"cell": {"a": 7.097, "b": 9.95, "c": 3.156}, "sites": [["Zn", "2a", 0, 0, 0], ["Pd", "2b", 0.5, 0, 0], ["Pt", "4f", 0.25, 0.25, 0.5], ["O", "4j", 0, 0.1494, 0.5], ["O", "8p", 0.2108, 0.3719, 0]], "relaxed_in": "r²SCAN", "starting_structure": "a calculated one, made by putting other elements into a structure from the Materials Project or the Crystallography Open Database and relaxing it with the learned potential PET-OMat"}, "ground_state": {"method": "r²SCAN", "program": "dft", "energy_above_hull_meV_per_atom": 0, "magnetic_order": "none"}, "notes_on_the_results": {"notes": ["Without the coupling, neither edge is a threefold level that lies clear of the other bands, so no split-off energy is given."]}, "run_times": {"this_property": ["r²SCAN+SOC single point with band energies (10 atoms, 105 k-points, with a search for the band edges over many further k-points): 12 s on 16 vCPUs (AMD EPYC)."]}}